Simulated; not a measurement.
{"formula": "PtIn6Ge2O9", "space_group": "Fm-3m", "property": "point defect", "of": {"defect": "In vacancy"}, "method": {"name": "HSE06 supercell at one k-point, with the atoms held where r²SCAN left them after a search in PBEsol, and corrected for its size", "program": "VASP 6.6.1, with our DFT code for the band gap and the permittivities, and pydefect 0.10.1 for the correction"}, "notes": ["Charges from +1 to −1 were calculated, in a supercell of 72 atoms whose images lie 10.1 Å apart. There, at one mean-value k-point, away from Γ, VASP relaxed seven defect structures with PBEsol, and then, with r²SCAN, the best at each charge that the defect held. A relaxation stops, often at its first step in the second functional, once it is predicted to gain under 4 meV more in the first or 8 meV in the second, and that gain is counted. One that runs out of steps may have up to 50 meV left. The size correction (after Kumagai and Oba) uses a static permittivity of 18.4.", "This method has missed carriers that trap themselves on low-spin Co in its oxides, so it may miss one on Pt here, and a level near a band edge may in truth be deeper.", "In such a compound of Pt, HSE06's gap may be too wide as well as too narrow, and the levels' depths err with it.", "The remaining notes are on the crystal's structure and ground state.", "The gap of an oxide of Zn, Cd, In or tetravalent Sn in r²SCAN is often half the real one."], "caution": "Some of these results are doubtful; see the notes after them.", "structure": {"cell": {"a": 10.1}, "sites": [["Pt", "4a", 0, 0, 0], ["In", "24e", 0.2615, 0, 0], ["Ge", "8c", 0.25, 0.25, 0.25], ["O", "4b", 0.5, 0.5, 0.5], ["O", "32f", 0.3504, 0.3504, 0.3504]], "relaxed_in": "r²SCAN", "starting_structure": "a measured one from the Crystallography Open Database"}, "values": {"host_band_gap_eV": 2.55, "stable_charges": null, "transition_levels": null}, "ground_state": {"method": "r²SCAN", "program": "our DFT code", "energy_above_hull_meV_per_atom": 0, "magnetic_order": "none"}, "notes_on_the_results": {"notes": ["VASP then ran HSE06 on two of the defect's structures and on the perfect cell, with the atoms held. Those are the states that were stable in r²SCAN or might become so, and the hybrid hasn't tested any other charge. The valence-band top is the perfect cell's highest level, moved by r²SCAN's step from its k-point to the true top, and the gap of 2.5 eV is HSE06's by our DFT code. These values leave out spin–orbit coupling, which narrows the ground state's gap by 0.09 eV.", "The study in r²SCAN has these doubts. At a charge of +1, but for the move of the valence-band top to HSE06's, holes are bound hardly more deeply than in the perfect crystal, if at all, and may lie on the host. So that charge isn't counted. A separate search, for the crystal's doping limits, found this defect lower, with a formation energy at the valence-band top of 5.26 eV at a charge of −2. So which charges are stable isn't settled, nor is any level or energy that this undercuts. Whether a charge more positive than 0 is stable isn't known, since that turns on an energy that this method can't give. The hybrid ran only on its structures, so a level beside a charge of +1 and −2 isn't settled here either.", "A charge of +1 isn't counted, since its last carriers are probably the band's own, which only so small a cell holds near the defect.", "As the Fermi level rises through the gap, the defect's charge seems to go from +1 to −1. (+1/−1) isn't settled: at a charge of 0, the search for a trapped hole found only one that has at most a quarter of its orbital on any one atom, and whose depth this method can't give. The charge of +1 may not be stable at all, since the state at a charge of 0 may lie lower.", "Counting from the valence-band top, the study from r²SCAN's energies, in the same gap, has (+1/−1) unsettled at 0.20 eV. Not all of that study's levels are settled.", "At a charge of −1, its 5 nearest O (at first 2.32 to 2.41 Å away) move about 0.1 Å outwards, and its nearest Pt (at first 2.64 Å away) moves about 0.1 Å outwards. At a charge of +1, its 5 nearest O (at first 2.32 to 2.41 Å away) move about 0.2 Å outwards, and its nearest Pt (at first 2.64 Å away) moves about 0.1 Å outwards.", "At a charge of +1 a carrier has a wide orbital, which in so small a cell gains up to 0.13 eV too much by exchange with itself, so it may be bound that much less.", "These further numbers aren't settled. By HSE06's own states, at +1 and −1, (+1/−1) lies 0.40 eV above the valence-band top. The energy of a hole in a wide orbital depends on the cell. At its one k-point, the perfect crystal's highest filled level lies 0.05 eV below the valence-band top, and the hole gains up to 0.13 eV by exchange with itself."], "on_the_method": {"known_error": "This sort of defect wasn't checked systematically, but donors' levels deeper than 0.1 eV were 0.3 eV from measured ones on average, and anion vacancies' 0.5 eV."}}, "run_times": {"this_property": ["Our DFT code, r²SCAN single point (18 atoms, 4×4×4 k-mesh): 7 s on 4 vCPUs (AMD EPYC 9R45).", "Our DFT code, HSE06 single point with band energies (18 atoms, 4×4×4 k-mesh, bands at 1 k-point): 59 s on 16 vCPUs (AMD EPYC).", "Our DFT code, r²SCAN single point with band energies (18 atoms, 4×4×4 k-mesh, bands at 4 k-points): 13 s on 4 vCPUs (Intel Xeon Platinum 8259CL).", "Our DFT code, r²SCAN DFPT Γ-point phonons, permittivity and Born charges with their ground state (18 atoms, 4×4×4 k-mesh, further k-points of its own for the field's response): 40 s on 16 vCPUs (AMD EPYC).", "pydefect, finite-size charge corrections, 14 runs: 2 to 4 s each on 4 vCPUs (AMD EPYC), summing to 41 s.", "Its runs, timed or not, include those on the perfect crystal, and the semilocal search for the defect's structures."]}}